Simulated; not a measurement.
{"formula": "SmFeO3", "space_group": "Pnma", "property": "phonon spectrum", "method": {"name": "harmonic phonons by finite displacements in r²SCAN+U", "program": "Our DFT code for the forces and phonopy 4.13 for the interpolation, with our own scripts for the force constants and sums", "known_error": "In our tests of r²SCAN on magnetic insulators, mostly with a U, the highest optical frequency at Γ, without any longitudinal shift, was typically 1% from the measured one and at worst 35% (17 crystals), and the entropy, which lacks the spins' part, up to 22% too low (4)."}, "notes": ["The force constants are from frozen waves at 8 distinct wavevectors, on a superlattice that is at least 10 Å across.", "The LO–TO splitting is from Born charges and ε∞ found by perturbation theory in our DFT code with PBEsol+U, on the crystal as relaxed in PBEsol+U, with a U of 3.5 eV on Fe, so the longitudinal modes and the highest frequency are less sure than the rest.", "The sums over the modes are given whether or not the crystal survives to each temperature, and leave out anharmonicity, thermal expansion and the spins' part.", "The sums also lack the part of the 4f electrons that are held in the core.", "An instability between the calculated wavevectors could be missed, as could a weak one to a uniform strain.", "The Debye temperature is that of a Debye spectrum with the same mean frequency, and can lie far from the usual one, which rests on the sound waves.", "The dispersion's lines are in the reciprocal axes of the conventional cell, and run from Γ up to the wave that doubles the primitive cell. A point with * is interpolated, which is least sure for the lowest branches, and can make a real mode imaginary. At ζ = 0 the longitudinal modes have their shift for that direction.", "Wavevectors q are in the reciprocal axes of the conventional cell.", "Our tests of these vibrations against measurement had no crystal with a partly filled 4f shell in the core.", "The remaining notes are on the crystal's structure and ground state.", "Sm is calculated as trivalent, with its 4f electrons held in the core, so their moment and levels are left out. Its PAW file is pslibrary's, regenerated with an added f projector that was set by agreement with VASP.", "Sm's empty 4f level may really lie below the conduction band, and narrow the gap.", "In our tests on oxides, the gap in r²SCAN with a U missed measured ones by 0.5 eV on average, and was about as often too wide as too narrow.", "r²SCAN+U can choose the wrong magnetic order, or give one to a crystal that really has none."], "caution": "The crystal's structure or ground state is in some doubt; see the notes after the results.", "values": {"has_imaginary_modes": false, "highest_frequency_cm-1": 656, "optical_frequencies_at_gamma_cm-1": [89, 107, 111, 111, 115, 136, 141, 156, 161, 167, 168, 172, 177, 193, 203, 236, 242, 248, 252, 256, 273, 282, 284, 292, 306, 307, 308, 322, 324, 324, 335, 343, 349, 349, 353, 355, 386, 387, 417, 419, 423, 425, 457, 468, 475, 478, 494, 496, 516, 518, 523, 529, 532, 545, 605, 625, 655], "frequencies_at_zone_boundary_cm-1": {"q = (1/2, 0, 1/2)": [67, 67, 91, 91, 96, 96, 110, 110, 110, 110, 158, 158, 168, 168, 186, 186, 202, 202, 246, 246, 251, 251, 256, 256, 274, 274, 293, 293, 318, 318, 322, 322, 328, 328, 377, 377, 383, 383, 400, 400, 402, 402, 411, 411, 428, 428, 476, 476, 511, 511, 520, 520, 530, 530, 544, 544, 600, 600, 632, 632], "q = (0, 1/2, 0)": [71, 71, 77, 77, 105, 105, 117, 117, 132, 132, 137, 137, 174, 174, 181, 181, 221, 221, 238, 238, 243, 243, 259, 259, 295, 295, 296, 296, 306, 306, 320, 320, 330, 330, 339, 339, 372, 372, 372, 372, 415, 415, 447, 447, 456, 456, 460, 460, 504, 504, 505, 505, 513, 513, 530, 530, 624, 624, 648, 648], "q = (1/2, 1/2, 0)": [81, 81, 81, 81, 99, 99, 99, 99, 127, 127, 127, 127, 212, 212, 212, 212, 232, 232, 232, 232, 248, 248, 248, 248, 274, 274, 274, 274, 311, 311, 311, 311, 340, 340, 340, 340, 390, 390, 390, 390, 418, 418, 418, 418, 477, 477, 477, 477, 487, 487, 487, 487, 520, 520, 520, 520, 645, 645, 645, 645], "q = (1/2, 0, 0)": [81, 81, 92, 92, 104, 104, 110, 110, 124, 124, 127, 127, 170, 170, 222, 222, 225, 225, 227, 227, 249, 249, 266, 266, 266, 266, 283, 283, 313, 313, 318, 318, 337, 337, 355, 355, 359, 359, 405, 405, 416, 416, 425, 425, 456, 456, 466, 466, 498, 498, 510, 510, 524, 524, 530, 530, 627, 627, 642, 642], "q = (0, 1/2, 1/2)": [83, 83, 91, 91, 100, 100, 104, 104, 111, 111, 123, 123, 206, 206, 214, 214, 230, 230, 231, 231, 245, 245, 246, 246, 276, 276, 290, 290, 300, 300, 316, 316, 329, 329, 350, 350, 379, 379, 393, 393, 406, 406, 411, 411, 459, 459, 473, 473, 483, 483, 487, 487, 525, 525, 547, 547, 644, 644, 648, 648], "q = (0, 0, 1/2)": [83, 83, 87, 87, 90, 90, 111, 111, 116, 116, 142, 142, 176, 176, 214, 214, 215, 215, 230, 230, 252, 252, 256, 256, 281, 281, 286, 286, 301, 301, 325, 325, 334, 334, 359, 359, 360, 360, 403, 403, 405, 405, 414, 414, 447, 447, 459, 459, 479, 479, 523, 523, 529, 529, 543, 543, 628, 628, 648, 648], "q = (1/2, 1/2, 1/2)": [84, 84, 84, 84, 98, 98, 98, 98, 126, 126, 126, 126, 190, 190, 190, 190, 238, 238, 238, 238, 244, 244, 244, 244, 283, 283, 283, 283, 316, 316, 316, 316, 355, 355, 355, 355, 380, 380, 380, 380, 409, 409, 409, 409, 464, 464, 464, 464, 504, 504, 504, 504, 531, 531, 531, 531, 630, 630, 630, 630]}, "dispersion_cm-1": {"(ζ, 0, 0)": {"ζ = 0": [0, 0, 0, 89, 107, 111, 111, 115, 136, 141, 156, 161, 167, 168, 172, 177, 196, 203, 236, 248, 251, 256, 258, 273, 282, 284, 295, 306, 308, 322, 324, 324, 334, 343, 349, 349, 353, 355, 386, 387, 402, 417, 423, 425, 457, 468, 475, 478, 482, 494, 496, 518, 523, 529, 532, 545, 605, 611, 625, 655], "ζ = 1/4*": [47, 56, 76, 93, 99, 112, 117, 117, 125, 126, 137, 143, 171, 172, 193, 194, 202, 208, 242, 243, 252, 254, 263, 273, 275, 286, 286, 288, 306, 317, 325, 328, 332, 340, 350, 354, 355, 364, 373, 401, 404, 427, 428, 436, 445, 447, 476, 482, 492, 496, 496, 516, 529, 530, 530, 531, 617, 619, 628, 654], "ζ = 1/2": [81, 81, 92, 92, 104, 104, 110, 110, 124, 124, 127, 127, 170, 170, 222, 222, 225, 225, 227, 227, 249, 249, 266, 266, 266, 266, 283, 283, 313, 313, 318, 318, 337, 337, 355, 355, 359, 359, 405, 405, 416, 416, 425, 425, 456, 456, 466, 466, 498, 498, 510, 510, 524, 524, 530, 530, 627, 627, 642, 642]}, "(0, ζ, 0)": {"ζ = 0": [0, 0, 0, 89, 107, 111, 111, 115, 136, 141, 156, 161, 168, 168, 177, 193, 193, 203, 236, 242, 248, 251, 256, 282, 284, 292, 298, 307, 308, 311, 322, 324, 324, 335, 349, 349, 353, 355, 386, 387, 417, 419, 423, 425, 457, 468, 468, 475, 478, 494, 498, 516, 518, 523, 529, 545, 605, 619, 625, 655], "ζ = 1/4*": [38, 42, 66, 89, 102, 107, 108, 120, 132, 133, 150, 152, 171, 172, 176, 190, 204, 215, 234, 241, 246, 251, 252, 275, 282, 294, 298, 304, 310, 314, 319, 319, 326, 329, 344, 347, 356, 362, 382, 383, 416, 416, 432, 433, 456, 461, 466, 484, 486, 488, 503, 513, 515, 522, 523, 541, 614, 622, 634, 654], "ζ = 1/2": [71, 71, 77, 77, 105, 105, 117, 117, 132, 132, 137, 137, 174, 174, 181, 181, 221, 221, 238, 238, 243, 243, 259, 259, 295, 295, 296, 296, 306, 306, 320, 320, 330, 330, 339, 339, 372, 372, 372, 372, 415, 415, 447, 447, 456, 456, 460, 460, 504, 504, 505, 505, 513, 513, 530, 530, 624, 624, 648, 648]}, "(0, 0, ζ)": {"ζ = 0": [0, 0, 0, 89, 107, 111, 111, 116, 136, 141, 156, 161, 167, 168, 172, 191, 193, 203, 236, 242, 248, 251, 273, 277, 282, 292, 306, 307, 308, 320, 322, 324, 327, 335, 343, 349, 353, 355, 361, 387, 417, 419, 423, 425, 457, 468, 475, 475, 494, 496, 514, 516, 518, 523, 529, 532, 605, 610, 625, 655], "ζ = 1/4*": [49, 52, 89, 92, 96, 107, 108, 117, 125, 125, 127, 155, 169, 183, 186, 191, 207, 215, 229, 232, 244, 272, 272, 273, 277, 286, 294, 294, 301, 313, 317, 323, 328, 350, 353, 356, 357, 358, 367, 385, 410, 419, 429, 431, 442, 443, 454, 479, 485, 510, 510, 515, 525, 529, 530, 539, 618, 624, 628, 656], "ζ = 1/2": [83, 83, 87, 87, 90, 90, 111, 111, 116, 116, 142, 142, 176, 176, 214, 214, 215, 215, 230, 230, 252, 252, 256, 256, 281, 281, 286, 286, 301, 301, 325, 325, 334, 334, 359, 359, 360, 360, 403, 403, 405, 405, 414, 414, 447, 447, 459, 459, 479, 479, 523, 523, 529, 529, 543, 543, 628, 628, 648, 648]}}, "density_of_states": {"bin_width_cm-1": 40, "percent_of_modes": [0, 3, 12, 5, 5, 8, 9, 9, 8, 7, 7, 6, 7, 6, 0, 5, 2]}, "mean_frequency_cm-1": 323, "mean_frequency_by_element_cm-1": {"Sm": 134, "Fe": 259, "O": 408}, "debye_temperature_of_the_mean_frequency_K": 620, "widest_gap_cm-1": 53, "branch_groups": [{"branches": 12, "range_cm-1": [0, 161], "kinetic_energy_percent": {"Sm": 83, "Fe": 10}}, {"branches": 44, "range_cm-1": [167, 547], "kinetic_energy_percent": {"O": 71, "Fe": 24}}, {"branches": 4, "range_cm-1": [600, 656], "kinetic_energy_percent": {"O": 95}}], "zero_point_energy_meV_per_atom": 60.1, "vibrational_free_energy_meV_per_atom": {"50 K": 60, "100 K": 58, "200 K": 49, "298 K": 32, "600 K": -59, "1000 K": -235}, "vibrational_entropy_J_per_K_mol_atoms": {"50 K": 1.3, "100 K": 4.9, "200 K": 13.3, "298 K": 20.5, "600 K": 35.9, "1000 K": 48.2}, "isochoric_heat_capacity_J_per_K_mol_atoms": {"50 K": 3.0, "100 K": 8.1, "200 K": 16.1, "298 K": 20.0, "600 K": 23.5, "1000 K": 24.4}, "isochoric_specific_heat_at_298_K_J_per_g_K": 0.393, "mean_on_site_force_constant_N_per_m": {"Sm": 212, "Fe": 251, "O": 173}, "rms_displacement_along_one_axis_at_298_K_Å": {"Sm": 0.068, "Fe": 0.062, "O": 0.076}, "rms_displacement_along_one_axis_at_0_K_Å": {"Sm": 0.032, "Fe": 0.037, "O": 0.055}, "rms_displacement_by_axis_at_298_K_Å": {"Sm": {"a": 0.065, "b": 0.068, "c": 0.07}, "Fe": {"a": 0.063, "b": 0.061, "c": 0.063}, "O": {"a": 0.075, "b": 0.077, "c": 0.076}}}, "measured": ["Measured: highest zone-centre phonon 640.5 cm⁻¹ (powder, 80 K, Raman)."], "structure": {"cell": {"a": 5.626, "b": 7.716, "c": 5.384}, "sites": [["Sm", "4c", 0.061, 0.25, 0.5157], ["Fe", "4a", 0, 0, 0], ["O", "4c", 0.4697, 0.25, 0.4024], ["O", "8d", 0.2012, 0.5512, 0.3]], "relaxed_in": "r²SCAN+U (U = 2.5 eV on Fe)", "starting_structure": "a measured one from the Crystallography Open Database"}, "ground_state": {"method": "r²SCAN+U", "program": "our DFT code", "energy_above_hull_meV_per_atom": 0, "magnetic_order_without_4f_moments": "antiferromagnetic"}, "notes_on_the_results": {"notes": ["The optical frequencies at Γ are without the shift of the longitudinal modes, which takes none above the highest.", "The zone's boundary is listed only where a wave doubles the cell. The softest mode there has 83% of its kinetic energy on Sm. Sm moves furthest.", "The forces are those of its calculated antiferromagnetic order at 0 K.", "The remaining notes are on the crystal's structure and ground state.", "Learned potentials relaxed some other structures of this formula and put them higher, and DFT didn't calculate them, so one may still be lower."]}, "run_times": {"this_property": ["Our DFT code, r²SCAN+U single point, 81 runs (spin-polarised): from 11 s (20 atoms, 64 k-points) to 51 s (40 atoms, 32 k-points) on 16 vCPUs, summing to 47 min.", "Our DFT code, PBEsol+U single point (20 atoms, 36 k-points, spin-polarised): 16 s on 4 vCPUs (AMD EPYC).", "Our DFT code, PBEsol+U single point (20 atoms, 180 k-points, spin-polarised): 26 s on 16 vCPUs (AMD EPYC).", "Our DFT code, PBEsol+U relaxation (20 atoms, 36 k-points, spin-polarised, 6 steps): 33 s on 16 vCPUs (AMD EPYC).", "Our DFT code, PBEsol+U single point with band energies, 2 runs (20 atoms, 180 k-points, spin-polarised): 16 s (bands at 20 k-points) and 40 s (bands at 102 k-points) on 16 vCPUs (AMD EPYC).", "Our DFT code, PBEsol+U DFPT permittivity and Born charges with their ground state (20 atoms, 72 k-points, 288-point k-mesh for the field's response in a reduced basis, spin-polarised): 5.1 min on 16 vCPUs (AMD EPYC).", "phonopy, phonon spectrum and thermal properties from given force constants (20 atoms): 4 s on 4 vCPUs (AMD EPYC).", "phonopy, phonon density of states from given force constants (20 atoms): 3 s on 4 vCPUs (AMD EPYC).", "phonopy, phonon dispersion from given force constants (20 atoms): 2 s on 4 vCPUs (AMD EPYC).", "Together these used 14 vCPU-hours."]}}